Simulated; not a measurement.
{"formula": "K3Ag2PbF9", "space_group": "P-3m1", "property": "Bader charges", "method": {"name": "r²SCAN, with Bader's analysis of the density", "program": "our DFT code", "known_error": "In our tests on over 100 crystals, our DFT code's and VASP's mean charges of an element differed by 0.01 e in the median, and by about 0.3 e at most, in perchlorates, where our DFT code's match a calculation with all the electrons."}, "notes": ["A Bader charge is not an oxidation state: in a salt it's usually smaller, and in an alloy it also counts how the atoms share the space.", "Our own script averages the atoms' charges, and gives any maximum of the density on a bond between two like atoms of a non-metal or metalloid to those atoms.", "Electrons between the atoms, as in an electride, count as an atom's unless the density has a maximum there.", "The values leave out spin–orbit coupling.", "The remaining notes are on the crystal's structure and ground state.", "Without a U, r²SCAN can turn an insulating oxide or halide with moments into a metal.", "r²SCAN can give a metal moments that are too large, or that the real one lacks, and can choose the wrong order."], "caution": "The crystal's structure or ground state is in some doubt; see the notes after the results.", "structure": {"cell": {"a": 6.222, "c": 8.007}, "sites": [["K", "1a", 0, 0, 0], ["K", "2d", "1/3", "2/3", 0.2573], ["Ag", "2d", "1/3", "2/3", 0.8316], ["Pb", "1b", 0, 0, 0.5], ["F", "3e", 0.5, 0, 0], ["F", "6i", 0.1614, 0.8386, 0.6732]], "relaxed_in": "r²SCAN", "starting_structure": "a calculated one from the Alexandria database"}, "values": {"mean_charges_e": {"K": 0.91, "Ag": 1.05, "Pb": 1.94, "F": -0.75}, "mean_basin_volumes_Å3": {"K": 21.7, "Ag": 15.8, "Pb": 17.2, "F": 16.7}}, "ground_state": {"method": "r²SCAN", "program": "our DFT code", "energy_above_hull_meV_per_atom": 66, "magnetic_order": "antiferromagnetic", "kind_of_order_is_decided_in_this_method": false}, "notes_on_the_results": {"notes": ["The remaining notes are on the crystal's structure and ground state.", "The magnetic order is undecided, since the lowest states are too close to rank with confidence."]}, "run_times": {"this_property": ["Our DFT code, r²SCAN single point with Bader charges (30 atoms, 192 k-points, spin-polarised): 45 s on 16 vCPUs (Intel Xeon)."]}}